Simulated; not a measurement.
{"formula": "SbSe2", "space_group": "C2/m", "property": "point defect", "of": {"defect": "Cl on Se's site", "site": ["Se", "4i", 0.3463, 0, 0.3961]}, "method": {"name": "HSE06 supercell at one k-point, with the atoms held where r²SCAN+rVV10 left them after a search in PBEsol, and corrected for its size", "program": "VASP 6.6.1, with our DFT code for the band gap and the permittivities, and pydefect 0.10.1 for the correction"}, "notes": ["Only the nearest neighbours are listed, so longer bonds may be left out.", "A shallow level's depth isn't the hybrid's own, since the model takes its mass and permittivity from the study in r²SCAN.", "The remaining notes are on the crystal's structure and ground state.", "Without spin–orbit coupling, a narrow gap in r²SCAN+rVV10 of a compound of Sb, Te, Hg or Tl can be too wide as well as too narrow."], "caution": "The crystal's structure or ground state is in some doubt; see the notes after the results.", "values": {"host_band_gap_eV": 1.21, "stable_charges": [1, 0], "transition_levels": [{"charges": "+1/0", "above_valence_band_eV": 1.21, "below_conduction_band_eV": 0.0, "kind": "shallow donor"}]}, "structure": {"cell": {"a": 11.287, "b": 4.031, "c": 7.951, "beta": 109.73}, "sites": [["Sb", "4i", 0.1056, 0, 0.3264], ["Se", "4i", 0.3463, 0, 0.3961], ["Se", "4i", 0.389, 0, 0.927]], "relaxed_in": "r²SCAN+rVV10", "starting_structure": "a calculated one from the Alexandria database"}, "ground_state": {"method": "r²SCAN+rVV10", "program": "our DFT code", "energy_above_hull_meV_per_atom": 10, "magnetic_order": "none"}, "notes_on_the_results": {"notes": ["Charges from +1 to −1 were calculated, in a supercell of 48 atoms whose images lie 11.3 Å apart. There, at one mean-value k-point, away from Γ, VASP relaxed twelve defect structures with PBEsol, and then, with r²SCAN+rVV10, the best at each charge that the defect held. A relaxation stops, often at its first step in the second functional, once it is predicted to gain under 4 meV more in the first or 8 meV in the second, and that gain is counted. One that runs out of steps may have up to 50 meV left. The size correction (after Kumagai and Oba) uses a static permittivity of 9 to over 200 by axis. Of two sites it is on the one that is lowest at a charge of +1, by 0.28 eV in PBEsol. Its other charges were started only there, and on another site its levels may differ.", "VASP then ran HSE06 on three of the defect's structures and on the perfect cell, with the atoms held. Those are the states that were stable in r²SCAN or might become so, and the hybrid hasn't tested any other charge. The valence-band top is the perfect cell's highest level, moved by r²SCAN's step from its k-point to the true top, and the gap of 1.2 eV is HSE06's by our DFT code. These values leave out spin–orbit coupling, which narrows the ground state's gap by 0.07 eV.", "As the Fermi level rises through the gap, the defect's charge goes from +1 to 0. (+1/0) is shallow: no deeper state of its electron was found, and a hydrogen-like model with a calculated band mass of 0.26 free-electron masses binds it by under 0.01 eV. No negative state was found to be stable in the gap (though the crossing (+1/−1) lies only 0.05 eV inside the conduction band).", "Counting from the valence-band top, the study from r²SCAN+rVV10's energies, in the same gap, has (+1/−1) at 1.17 eV.", "At a charge of +1, it has 1 Sb at 2.51 Å, where Se had 3 Sb at 2.58 to 2.90 Å (of which 2 Sb are now 3.13 to 3.16 Å away).", "The remaining notes are on the crystal's structure and ground state.", "The crystal lies 10 meV per atom above another structure of this formula, one built by analogy with a form of BiSe₂, in space group C2/m too but with its atoms arranged differently."], "on_the_method": {"known_error": "Twenty donors' levels were 0.13 eV from measured ones on average, but the eight deeper than 0.1 eV were 0.3 off and the worst 1.2."}}, "run_times": {"this_property": ["Our DFT code, r²SCAN single point, 2 runs (6 atoms): 6 s (60 k-points) and 11 s (240 k-points) on 4 vCPUs (AMD EPYC).", "Our DFT code, r²SCAN single point with band energies, 5 runs (6 atoms, 60 k-points): from 6 s (bands at 11 k-points) to 11 s (bands at 114 k-points) on 4 vCPUs (AMD EPYC), summing to 42 s.", "Our DFT code, HSE06 single point with band energies (6 atoms, 108 k-points, bands at 7 k-points): 2.0 min on 16 vCPUs (AMD EPYC).", "Our DFT code, r²SCAN single point with band energies (6 atoms, 144 k-points, bands at 4 k-points): 7 s on 4 vCPUs (AMD EPYC).", "Our DFT code, r²SCAN DFPT Γ-point phonons, permittivity and Born charges with their ground state (6 atoms, 144 k-points, 450-point k-mesh for the density and further k-points of its own for the field's response): 95 s on 16 vCPUs (AMD EPYC).", "Our DFT code, r²SCAN DFPT Γ-point phonons with their ground state (6 atoms, 576 k-points): 47 s on 16 vCPUs (AMD EPYC).", "pydefect, finite-size charge corrections, 13 runs: 3 to 4 s each on 4 vCPUs, summing to 41 s.", "Its runs, timed or not, include those on the perfect crystal, and the semilocal search for the defect's structures."]}}